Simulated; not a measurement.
{"formula": "CeNiSb2", "space_group": "P2_1/m", "property": "band gap", "method": {"name": "HSE06, without phonons or spin–orbit coupling", "program": "dft", "known_error": "In our tests HSE06 closed several narrow gaps, of up to 0.3 eV, and an optical one of 0.75 eV. A zero can also be false where the real crystal has a lower symmetry."}, "notes": ["The run keeps the crystal's symmetry, so it could miss a gap that needs orbitals or charges to order.", "The remaining notes are on the crystal's structure and ground state.", "r²SCAN leaves the 4f electron of trivalent Ce at the Fermi level, which can make an insulator a metal. A partly filled 4f shell has several states in r²SCAN, and a calculation can end in one that is up to 0.1 eV per atom above the lowest.", "r²SCAN can give a metal moments that are too large, or that the real one lacks, and can choose the wrong order."], "values": {"band_gap_eV": 0.0}, "structure": {"cell": {"a": 4.421, "b": 4.376, "c": 9.804, "beta": 91.01}, "sites": [["Ce", "2e", 0.2399, 0.25, 0.2392], ["Ni", "2e", 0.7934, 0.25, 0.0012], ["Sb", "2e", 0.2788, 0.25, 0.8708], ["Sb", "2e", 0.7507, 0.25, 0.4995]], "relaxed_in": "r²SCAN", "starting_structure": "a calculated one from the Materials Project"}, "ground_state": {"method": "r²SCAN", "program": "dft", "energy_above_hull_meV_per_atom": 25, "band_gap_eV": 0.0, "band_gap_with_spin_orbit_eV": 0.0, "magnetic_order": "ferrimagnetic"}, "notes_on_the_results": {"notes": ["The remaining notes are on the crystal's structure and ground state.", "The crystal's relaxation began in space group P4/nmm with 8 atoms in the primitive cell, and didn't keep that symmetry."]}, "run_times": {"this_property": ["HSE06 single point with band energies, 2 runs (8 atoms, 72 k-points, bands at 12 k-points, spin-polarised): 22 to 40 min each on 16 vCPUs (AMD EPYC).", "PBEsol+U single point, 2 runs (8 atoms, 18 k-points, spin-polarised): 24 to 30 s each on 4 vCPUs (AMD EPYC).", "PBEsol+U search for the lowest filling of the orbitals (8 atoms, 18 k-points, spin-polarised, light settings): 27 s on 4 vCPUs (AMD EPYC).", "Together these used 16 vCPU-hours."]}}